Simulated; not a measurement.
{"what": "The passage of one Nb atom through monolayer h-BN with a six-atom hole (one ring).", "series": ["Metals through monolayer h-BN with a six-atom hole (one ring) (the metal changes)", "Nb through openings in monolayer h-BN (the opening changes)", "Nb through sheets with a six-atom hole (one ring) (the sheet changes)"], "method": "Plane-wave PAW DFT in our DFT code, with a smooth cutoff about 510 eV, Gaussian smearing of 0.01 eV, a dipole correction and a search for lower electronic states at each minimum and top. Structures, and every value that names no other method, are from r²SCAN+rVV10 on Γ alone, at its own lattice constant. The values of HSE06+rVV10, rev-vdW-DF2, RPBE are single points at those structures, and not their own minima or saddles. HSE06's rVV10 has our DFT code's own fitted damping. RPBE has no dispersion. The periodic cell is neutral, with one guest, and the sheet free-standing, with no substrate, metal film or field. Energies are static, with no zero-point or thermal terms, and with collinear spin and no spin–orbit coupling.", "search": "The learned potential PET-MAD-S 1.6 proposed the structures: it dropped the atom on up to ten spots of each face (or of one, where they're alike) and put it at 16 random places in the sheet, all within 3.5 Å of the defect's middle. The minima and tops given here were then relaxed in r²SCAN+rVV10, with every atom free and the cell fixed, the tops by a climbing elastic band. The atom was also dropped into the widest channel in r²SCAN+rVV10 itself. The path is the lowest over all those hops, which may be joined through copies by symmetry. Hops that looked far lower than the highest weren't climbed. No path was tried on which the atom stays behind in place of one of the sheet's, so a lower route may exist.", "lab_check": "The barriers are unchecked, as we found no measured one for a metal's passage through a known opening. Against related measurements, mostly on supported sheets or bulk crystals, r²SCAN+rVV10 missed two of our marks. Taking a top under the free atom's energy plus 0.3 eV as passable, it gave 4 of 5 reported outcomes (3 of them inferred with DFT's help), but not the only one that was blocked, Au at bilayer silica. For K on graphene it gave a binding 46% (0.46 eV) stronger, and a height just over 7% lower, than those on graphite, against marks of 25% and 7%. It met our marks on 6 bond lengths in graphene's holes (1.2% off on average; 4 are EXAFS fits of N-doped carbon powders) and on adatoms' sites and magnetism (5 of 6 right, but not Co's site).", "known_errors": "The search can miss a lower path or minimum. A second one, with other random starts and twice the effort, moved 5 of 58 random cases' barriers by over 0.1 eV: one down by 0.4 eV (53%), and four up by 8 to 14%. Another learned potential led DFT to a barrier over 0.1 eV lower in 2 of 27 (by 4 to 5%), and to such a deeper minimum in 1 of 28 (by 7% of its binding). Cells about twice as large moved 10 barriers by 0.05 eV on average (1.5% of their mean, but 45% of the smallest), and their binding energies by up to 7%, though the cases that depend most on the k-mesh weren't among them. In 4 cases VASP, on the same structures, differed by up to 0.02 eV in the barrier (at most 8%) and up to 0.13 eV in the binding energy (29% of that one).", "definitions": "A minimum counts if the guest has pulled none of the sheet's atoms from its place and lies within 4.3 Å of the defect's axis, or else only where no other was found. A landing is the lowest such one that an atom dropped from that side relaxed into, which can lie within the sheet, or at which the proposed paths stopped at over 0.5 Å from the middle on that side, if the way from there has the same top. A barrier is the path's top over that landing, so it leaves out the energy to get away again afterwards. The binding energy is the free atom's and the empty sheet's, less that of the deepest minimum that counts, which needn't lie on the path. A height is over the sheet's middle plane, as that lies about the atom. The solid metal is bcc Nb.", "empty_sheet": {"cell": "B33N33", "unstrained_lattice_constant_A": 2.499, "faces_are_alike": true, "widest_straight_channel_radius_to_the_nuclei_A": 2.84, "buckling_A": 0.01, "cell_moment_muB": {"r²SCAN+rVV10": 0.0, "HSE06+rVV10": 0.0, "rev-vdW-DF2": 0.0, "RPBE": 0.0}, "highest_filled_and_lowest_empty_level_from_the_upper_vacuum_eV": {"r²SCAN+rVV10": [-5.41, -2.42], "HSE06+rVV10": [-6.14, -2.23]}, "about": "This is the lowest form that was found from starts near the plain cut. One whose atoms have hopped to other sites could be lower.", "largest_move_as_the_opening_relaxed_A": 0.33}, "free_atom_moment_muB": {"r²SCAN+rVV10": 5.0, "HSE06+rVV10": 5.0, "rev-vdW-DF2": 5.0, "RPBE": 5.0}, "outcome": "From above the atom relaxes as far as it does from below, so no barrier was found on the way in. What holds it back is the depth of its minimum. In r²SCAN+rVV10 the opening holds the atom 6.3 eV more tightly than the perfect sheet does, so getting away costs more than passing.", "energies": {"barrier_from_above_eV": {"r²SCAN+rVV10": 0.0}, "binding_energy_eV": {"r²SCAN+rVV10": 7.24, "HSE06+rVV10": 7.19, "rev-vdW-DF2": 7.52, "RPBE": 6.86}, "deepest_minimum_over_the_solid_metal_eV": {"r²SCAN+rVV10": -0.48}, "deepest_minimum_over_an_adatom_on_the_perfect_sheet_eV": {"r²SCAN+rVV10": -6.32, "HSE06+rVV10": -6.27, "rev-vdW-DF2": -6.49, "RPBE": -6.39}}, "agreement": {"binding_energy": "The 4 functionals span 0.66 eV (9% of r²SCAN+rVV10's value), and agree on the sign."}, "landing_from_above": {"height_A": 0.0, "nearest_neighbours_A": {"N": [2.11], "B": [2.33]}, "guest_hirshfeld_moment_muB": 2.26, "guest_bader_charge_e": 1.26, "largest_move_of_a_sheet_atom_A": 0.35, "cell_moment_muB": {"r²SCAN+rVV10": 3.0, "HSE06+rVV10": 3.0, "rev-vdW-DF2": 3.0, "RPBE": 3.0}, "highest_filled_and_lowest_empty_level_from_the_upper_vacuum_eV": {"r²SCAN+rVV10": [-4.89, -3.51], "HSE06+rVV10": [-5.6, -3.16]}}, "structures": {"about": "Cartesian positions in Å, from r²SCAN+rVV10, of the guest and of 24 of the sheet's atoms about its way.", "cell": [[14.996, 0.0, 0.0], [-7.498, 12.987, 0.0], [0.0, 0.0, 14.0]], "empty": ["B -1.15 3.59 0.00", "N 0.00 2.84 0.00", "N -1.25 5.06 0.00", "B 2.54 -2.80 0.00", "N 2.46 -1.42 0.00", "B 2.79 1.61 0.00", "N 3.77 0.70 0.00", "B 1.15 3.59 0.00", "N 2.49 2.91 0.01", "B 3.69 -0.80 0.00", "N -3.76 -3.61 0.00", "N -5.00 -1.45 0.00", "B -5.03 1.44 0.00", "N -3.77 0.70 0.00", "B -1.27 -5.08 0.00", "B -2.54 -2.80 0.00", "N -1.28 -3.61 0.00", "B -3.69 -0.80 0.00", "N -2.46 -1.42 0.00", "B -2.79 1.61 0.00", "B -3.77 3.64 -0.01", "N -2.49 2.91 -0.01", "B 0.00 -3.22 0.00", "N 1.28 -3.61 0.00"], "landing_from_above": ["Nb -0.73 -0.10 0.00", "B -1.21 3.51 -0.01", "N -0.01 2.74 -0.01", "N -1.25 5.00 -0.01", "B 2.48 -2.80 -0.01", "N 2.43 -1.39 0.00", "B 2.82 1.62 0.01", "N 3.78 0.70 0.02", "B 1.15 3.55 0.00", "N 2.49 2.91 0.00", "B 3.69 -0.79 0.01", "N -3.74 -3.58 0.00", "N -5.00 -1.44 0.01", "B -5.02 1.45 0.01", "N -3.79 0.73 0.00", "B -1.25 -5.04 -0.01", "B -2.49 -2.81 0.00", "N -1.26 -3.58 -0.01", "B -3.74 -0.71 0.01", "N -2.43 -1.36 0.00", "B -2.51 1.39 0.00", "B -3.74 3.59 -0.01", "N -2.51 2.84 -0.01", "B -0.01 -2.94 -0.01", "N 1.24 -3.58 -0.02"]}, "run_times": ["relaxation with r²SCAN+rVV10 in our DFT code (2 atoms): 4 s on 8 vCPUs (AMD EPYC).", "starting structures, relaxed by the learned potential PET-MAD-S 1.6 (66 atoms): 75 s on 4 vCPUs (AMD EPYC).", "r²SCAN+rVV10 relaxations in our DFT code, with searches for lower electronic states, 22 runs (66 to 67 atoms): 25 to 426 s each on 16 vCPUs (AMD EPYC, Intel Xeon).", "a search for resting places and paths, by the learned potential PET-MAD-S 1.6 (67 atoms): 126 s on 8 vCPUs (AMD EPYC).", "single points in our DFT code, with searches for lower electronic states, by r²SCAN+rVV10, rev-vdW-DF2, RPBE, 3 runs (1 to 67 atoms): 45 to 349 s each on 16 vCPUs (AMD EPYC, Intel Xeon).", "HSE06+rVV10 single point in our DFT code, started from r²SCAN+rVV10's, with searches for lower electronic states (67 atoms): 27 s on one H100.", "HSE06+rVV10 single point in our DFT code, started from r²SCAN+rVV10's, with searches for lower electronic states, 2 runs (1 to 66 atoms): 21 to 27 s each on one H200.", "r²SCAN+rVV10 relaxation of the solid metal in our DFT code (1 atoms): 13 s on 8 vCPUs (AMD EPYC)."]}